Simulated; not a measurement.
{"formula": "CuPO3", "space_group": "C2/m", "property": "refractive index and optical absorption", "method": {"name": "r²SCAN by independent particles, moved to HSE06's gap, without excitons, local fields, phonons or spin–orbit coupling", "program": "dft", "known_error": "In our tests on 54 crystals with direct gaps over 1.2 eV, it missed the refractive index measured below the gap by 3% on average, while Abbe numbers were about a quarter too high, and absorption near the edge was often only half the measured."}, "notes": ["The onsets share the error of HSE06's gap. In our tests on 80 compounds of Cu or Ag, HSE06 missed the measured gap by 0.35 eV on average, and was usually too narrow.", "The remaining notes are on the crystal's structure and ground state.", "r²SCAN binds monovalent Cu in oxides too weakly against divalent Cu and the metal, by about 0.1 eV for each Cu atom in our test against measurement. So it makes Cu₂O unstable against CuO and Cu, though the real one is stable.", "r²SCAN puts Cu's and Ag's filled d levels too high, so such a compound's gap is typically 0.8 to 1.5 eV too narrow, and can close."], "caution": "The crystal's structure or ground state is in some doubt; see the notes after the results.", "structure": {"cell": {"a": 5.436, "b": 8.883, "c": 5.758, "beta": 84.55}, "sites": [["Cu", "4g", 0, 0.1474, 0], ["P", "4i", 0.3769, 0, 0.6808], ["O", "4i", 0.3286, 0, 0.4039], ["O", "8j", 0.201, 0.3552, 0.2009]], "relaxed_in": "r²SCAN", "starting_structure": "a calculated one from the Open Quantum Materials Database"}, "values": {"refractive_index_at_long_wavelengths": 1.7, "electronic_permittivity": 2.89, "refractive_index_at_589_nm": 1.73, "refractive_index_at_589_nm_by_polarisation": {"at 27° from a": 1.64, "at 33° from c": 1.7, "along b": 1.85}, "birefringence_at_long_wavelengths": 0.179, "birefringence_at_589_nm": 0.211, "abbe_number": 28, "onset_of_direct_absorption_at_1_per_μm_eV": 3.75, "onset_above_band_gap_eV": 0.67, "onset_of_direct_absorption_at_10_per_μm_eV": 4.49, "direct_absorption_at_589_nm_per_μm": 0, "efficiency_of_an_ideal_solar_cell_0.5_μm_thick_by_direct_absorption_percent": 0.6}, "ground_state": {"method": "r²SCAN", "program": "dft", "energy_above_hull_meV_per_atom": 154, "magnetic_order": "none"}, "notes_on_the_results": {"notes": ["Every transition is moved up by 1.40 eV, which makes the least direct gap 3.15 eV, as in HSE06. The band gap in HSE06 is 3.07 eV, and without phonons nothing is absorbed between the two.", "The transition across r²SCAN's least direct gap, at Γ, is forbidden or nearly so: its Kane energy 2|p|²/m is under 0.01 eV. No transition at that point up to 3.0 eV higher has a mean Kane energy of 1 eV.", "Direct absorption that is under 1 per μm, but can still matter in a thick piece, begins at the least direct gap of 3.15 eV.", "Some polarisation reaches 1 per μm at 3.63 eV, and at 4.84 eV all of them do, a spread of 1.21 eV. The first polarisation lies along b and the last at 46° from a, 90° apart.", "Up to 10 eV, the mean ε₂, smoothed by 0.1 eV, has peaks of 1.2 at 4.7 eV, 1.0 at 6.1 eV, 1.4 at 7.0 eV and 1.7 at 7.9 eV.", "Sunlight (AM1.5G) offers 1.5 mA/cm² above the band gap of 3.07 eV, of which a film 500 nm thick on a mirror, with no reflection at its front, absorbs 0.2 by direct transitions. With only the radiative loss of a perfect absorber with that gap, a film's efficiency would be 0.6%.", "The remaining notes are on the crystal's structure and ground state.", "The crystal's relaxation moved far from the starting structure.", "Another structure of this formula, one from the Materials Project in space group R-3, lies 81 meV per atom below the crystal."]}, "run_times": {"this_property": ["HSE06 single point with band energies (10 atoms, 63 k-points, bands at 6 k-points): 17 s on 16 vCPUs (Intel Xeon).", "r²SCAN single point with independent-particle optics (10 atoms, 128 k-points, 64-point k-mesh for the optics, 73 bands, k·p interpolation between the k-points): 52 s on 4 vCPUs (Intel Xeon).", "r²SCAN single point with independent-particle optics (10 atoms, 128 k-points, 1 k-point for the optics, 15 empty bands): 24 s on 4 vCPUs (Intel Xeon).", "Together these used 9.6 vCPU-minutes."]}}